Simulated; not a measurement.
{"formula": "KNaCd2Br6", "space_group": "R3", "property": "spin–orbit splittings at the band edges", "method": {"name": "r²SCAN with spin–orbit coupling", "program": "dft", "known_error": "In our tests on 11 semiconductors with no atom heavier than tellurium, r²SCAN's split-off energies were typically 5% under the measured ones (in Carrier and Wei, arXiv:cond-mat/0403409), while its gaps are usually too narrow, and its spin splittings have had only one test against measurement (Sakano et al., arXiv:1205.3005)."}, "notes": ["The bands, and so the gap, were made self-consistent with spin–orbit coupling, with no atom moved.", "Coordinates of k are in the reciprocal axes of the conventional cell.", "The remaining notes are on the crystal's structure and ground state.", "The gap of a halide in r²SCAN+rVV10 is typically 25 to 35% too narrow, by our tests."], "structure": {"cell": {"a": 7.432, "c": 18.813}, "sites": [["K", "3a", 0, 0, 0], ["Na", "3a", 0, 0, 0.4803], ["Cd", "3a", 0, 0, 0.2741], ["Cd", "3a", 0, 0, 0.7809], ["Br", "9b", 0.0062, 0.381, 0.5343], ["Br", "9b", 0.0109, 0.5942, 0.0363]], "relaxed_in": "r²SCAN+rVV10", "starting_structure": "a calculated one from the Alexandria database"}, "values": {"r²SCAN_gap_without_the_coupling_eV": 2.52, "r²SCAN_gap_with_the_coupling_eV": 2.47, "valence_top_at": "near k = (0.02, 0.12, 0.33)", "conduction_bottom_at": "Γ", "valence_spin_splitting_meV": 43, "conduction_spin_splitting_meV": 0, "conduction_spin_splitting_coefficient_α_eV_Å": "under 0.05"}, "ground_state": {"method": "r²SCAN+rVV10", "program": "dft", "energy_above_hull_meV_per_atom": 57, "magnetic_order": "none"}, "notes_on_the_results": {"notes": ["Without the coupling, neither edge is a threefold level that lies clear of the other bands, so no split-off energy is given.", "Spins at the valence edge: the band's two branches lie 43 meV apart. The edge lies 0.174 Å⁻¹ from Γ, where time reversal makes them meet, and 42 meV higher than the band there. At Γ another level lies only 16 meV away, so no one linear coefficient describes it. In the directions that were tried, a step of 0.004 Å⁻¹ parts the two levels nearest the gap as an α of up to 0.72 eV Å would, which doesn't count.", "Spins at the conduction edge: the band's two branches lie within 1 meV of each other. Near Γ they have no splitting that is linear in k, or one with a coefficient under 0.05 eV Å. The fit gives about 0.033, which is too small to be resolved here."]}, "run_times": {"this_property": ["r²SCAN single point, 2 runs (10 atoms): 8 s (3×3×3 k-mesh) and 18 s (5×5×5 k-mesh) on 4 vCPUs (Intel Xeon).", "r²SCAN single point with band energies, 2 runs (10 atoms, 3×3×3 k-mesh): 16 s (bands at 18 k-points) and 24 s (bands at 41 k-points) on 4 vCPUs (Intel Xeon).", "r²SCAN+SOC single point with band energies (10 atoms, 3×3×3 k-mesh, with a search for the band edges over many further k-points): 25 s on 16 vCPUs (Intel Xeon).", "Together these used 11 vCPU-minutes."]}}